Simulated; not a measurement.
{"formula": "Nb6V2W", "space_group": "P-1", "property": "orbital make-up of the electronic states", "method": {"name": "r²SCAN, with Löwdin's projections of the states", "program": "our DFT code", "known_error": "In our tests on 61 crystals, our DFT code and VASP agreed within 0.05 eV on a centre and 1 point on a share nine times in ten, but another choice of orbitals often changes a share by 10 to 60% of itself, and typically moves a centre by 0.1 eV, or by 0.3 for an early metal's d and 0.7 for a metal's p."}, "notes": ["Our DFT code projects the states on free atoms' orbitals, made orthogonal by Löwdin's method, and our own script averages over energy, so counts and shares are approximate.", "A shell's centre is the mean energy of the middle 80% of its filled states, over all its element's atoms, and its marks are the means around their 10% and 90% points. Its count includes its share of the bonds, so a formally empty shell has one too.", "Energies are from the Fermi level, and states are counted down to −17 eV. A shell may have gaps between its marks, so its centre is a mean and needn't be a level. Weight in a distant band can pull a mark far out, and the centre too.", "Densities of states are of both spins, and are converged to about 5%, except beside narrow peaks and in dips. Those at the Fermi level are averaged over about 0.1 eV, so beside a steep edge they take in its tail.", "The rest of the states lies in shells that aren't named, such as most elements' outer s, or in no orbital, as between the atoms. Most metals' empty p shells aren't projected on, so their neighbours' counts and shares take in part of that weight.", "These states are calculated without spin–orbit coupling, which would split W 5d.", "The remaining notes are on the crystal's structure and ground state.", "r²SCAN can give a metal moments that are too large, or that the real one lacks, and can choose the wrong order."], "structure": {"cell": {"a": 2.787, "b": 7.014, "c": 7.979, "alpha": 100.33, "beta": 90.42, "gamma": 97.03}, "sites": [["Nb", "2i", 0.2215, 0.6686, 0.112], ["Nb", "2i", 0.3379, 1.0011, 0.6652], ["Nb", "2i", 0.4393, 0.3366, 0.2318], ["V", "2i", 0.1198, 0.3352, 0.5527], ["W", "1a", 0, 0, 0]], "relaxed_in": "r²SCAN", "starting_structure": "a calculated one from the Alexandria database"}, "values": {"filled_shells": {"Nb 4d": {"electrons_per_atom": 4.3, "centre_eV": -1.81, "lower_mark_eV": -3.5, "upper_mark_eV": -0.4}, "V 3d": {"electrons_per_atom": 3.8, "centre_eV": -1.42, "lower_mark_eV": -2.9, "upper_mark_eV": -0.4}, "W 5d": {"electrons_per_atom": 4.9, "centre_eV": -2.09, "lower_mark_eV": -3.7, "upper_mark_eV": -0.5}}, "states_at_the_fermi_level_per_eV_per_atom": 0.94, "mean_states_per_eV_per_atom_in_ranges_from_the_fermi_level": {"−1.5 to 0 eV": 1.39, "−0.3 to 0 eV": 1.12, "0 to 0.3 eV": 0.85, "0 to 1.5 eV": 0.7}, "shares_at_the_fermi_level_percent": {"Nb 4d": 55, "V 3d": 22, "W 5d": 6, "the rest": 16}, "states_at_the_fermi_level_per_eV_per_atom_of_its_element": {"Nb 4d": 0.78, "V 3d": 0.92, "W 5d": 0.53}}, "ground_state": {"method": "r²SCAN", "program": "our DFT code", "energy_above_hull_meV_per_atom": 65, "magnetic_order": "antiferromagnetic"}, "notes_on_the_results": {"notes": ["Within 1.5 eV of the Fermi level the density of states, per eV and atom and averaged over about 0.1 eV, is highest (1.62) at −0.50 eV. It stays above half of that from −2.08 to +0.47 eV, which reaches beyond those 1.5 eV. Within 1.5 eV of the Fermi level it is lowest (0.52) at +0.95 eV."]}, "run_times": {"this_property": ["Our DFT code, r²SCAN single point with density of states (18 atoms, 195 k-points, 1,080-point k-mesh for the density of states, spin-polarised): 4.0 min on 16 vCPUs (Intel Xeon)."]}}